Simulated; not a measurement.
{"formula": "CrRhIr3", "space_group": "Cm", "property": "magnetic ground state among collinear orders", "method": {"name": "r²SCAN", "program": "dft", "known_error": "On metals of V to Ni other than oxides and halides in our tests, it told rightly whether a magnet has a net moment or is an antiferromagnet in 82 of 96, made strong magnets' net moments 14% too large on average, and gave moments to 13 of 22 that have no magnetic order. Its competing phases and elements may have used any of our builds. Put on one zero, their energies agreed within 0.13 meV per atom in nine of ten, but about one magnetic run in fifty ended in another state."}, "notes": ["The moments are spins alone, and a site's is that within a sphere whose radius is about 0.4 of its atom's shortest bond.", "A label such as Cr1 counts that element's sites, in the structure's order.", "The values with spin–orbit coupling rest on a further run, with no atom moved and the spins started along c. All the others leave it out.", "The polarisation is averaged over about 0.1 eV.", "Moments that are too large can reverse the polarisation's sign, as they do in iron.", "r²SCAN puts the magnetic metals Cr, Fe and Co too low in energy beside many of their compounds, so one that has been made can seem unstable, most of all where that element is among its competing phases.", "In our tests r²SCAN made most magnetic metals' net moments too large, a few by over half. A weak moment can be several times too large, and even a large one may not be real."], "caution": "Some of these results are doubtful; see the notes after them.", "values": {"magnetic_order": "ferrimagnetic", "kind_of_order_is_decided_in_this_method": true, "net_moment_μB_per_formula_unit": 0.12, "magnetisation_T": 0.02, "site_moments_μB": {"Cr1": -2.51, "Cr2": 2.61, "Rh1": 0.11, "Rh2": -0.2, "Ir1": 0.1, "Ir2": -0.09, "Ir3": 0.05, "Ir4": 0.24, "Ir5": -0.09}, "spin_polarisation_at_fermi_level_percent": 3, "with_spin_orbit": {"sizes_of_spin_moments_μB": {"Cr": {"from": 2.5, "to": 2.61}, "Rh": 0.15, "Ir": {"from": 0.0, "to": 0.23}}, "net_spin_moment_μB_per_formula_unit": 0.11}, "without_it_on_the_same_k_points": {"sizes_of_spin_moments_μB": {"Cr": {"from": 2.51, "to": 2.61}, "Rh": 0.16, "Ir": {"from": 0.0, "to": 0.24}}, "net_spin_moment_μB_per_formula_unit": 0.11}, "list_of_orders": [{"order": "the ground state's order (spins opposed in all of the Cr1–Cr2 pairs at 2.78 Å, all at 4.58 Å and all at 5.96 Å)", "energy_meV_per_magnetic_atom": -112}, {"order": "spins opposed in all of the Cr1–Cr2 pairs at 2.78 Å, all at 4.58 Å and none at 5.96 Å", "energy_meV_per_magnetic_atom": -70}, {"order": "spins opposed in half of the Cr1–Cr2 pairs at 2.78 Å, half at 4.58 Å and all at 5.96 Å", "energy_meV_per_magnetic_atom": -46}, {"order": "spins opposed in half of the Cr1–Cr2 pairs at 2.78 Å, half at 4.58 Å and none at 5.96 Å", "energy_meV_per_magnetic_atom": -40}, {"order": "parallel spins", "energy_meV_per_magnetic_atom": 0}]}, "structure": {"cell": {"a": 13.724, "b": 3.82, "c": 5.382, "beta": 100.99}, "sites": [["Cr", "2a", 0, 0, 0], ["Cr", "2a", 0.4006, 0, 0.6931], ["Rh", "2a", 0.5991, 0, 0.7985], ["Rh", "2a", 0.8006, 0, 0.3972], ["Ir", "2a", 0.1991, 0, 0.0969], ["Ir", "2a", 0.2029, 0, 0.5984], ["Ir", "2a", 0.4028, 0, 0.193], ["Ir", "2a", 0.6, 0, 0.2946], ["Ir", "2a", 0.8034, 0, 0.895], ["Ir", "2a", 1.0005, 0, 0.4994]], "relaxed_in": "r²SCAN", "starting_structure": "a calculated one from the Alexandria database"}, "ground_state": {"method": "r²SCAN", "program": "dft", "energy_above_hull_meV_per_atom": 66}, "notes_on_the_results": {"notes": ["By their coarse meshes of k-points, the list's energies can be several meV off.", "Spins are opposed in all of the Cr1–Cr2 pairs at 2.72 Å and in none of the Cr1–Cr1 pairs at 3.82 Å.", "This is the lowest state found from 13 collinear starts. The list's distances and energies, per Cr, are from rougher runs with fewer k-points, on the structure relaxed from parallel spins. With the two compared states relaxed and with the full k-points, this state lies 124 meV per Cr below parallel spins. The list leaves out further states, from −27 up."]}}